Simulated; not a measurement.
{"formula": "CaNiAlSi2", "space_group": "I-4m2", "property": "relaxed structure and formation energy", "method": {"name": "r²SCAN", "program": "dft", "known_error": "On alloys and other crystals with few anions or none in our tests, it missed measured formation enthalpies by 0.05 eV per atom and volumes by 1.5% on average. Its competing phases and elements may have used one too. Put on one zero, their energies agreed within 0.13 meV per atom in nine of ten, but about one magnetic run in fifty ended in another state."}, "notes": ["A learned potential took the relaxation's first steps, and DFT finished it. No distortion of lower symmetry was looked for, except any that an order of spins or orbitals brings, so the crystal may be unstable against one.", "The hull is built from a list of measured and predicted phases of these elements, in the same method. Most of those were relaxed by a learned potential and then loosely by DFT, which in a few left the potential's cell as it was.", "In our tests the cohesive energies of 22 transition metals missed by 0.4 eV per atom on average, and a compound carries its elements' errors in proportion.", "The states at the Fermi level are averaged over about 0.1 eV.", "The formation energy is relative to fcc Ca, ferromagnetic fcc Ni, fcc Al and diamond Si.", "Our list of phases has no other structure of this formula, so none was compared."], "structure": {"cell": {"a": 3.981, "c": 10.347}, "sites": [["Ca", "2a", 0, 0, 0], ["Ni", "2c", 0, 0.5, 0.25], ["Al", "2d", 0, 0.5, 0.75], ["Si", "4e", 0, 0, 0.3845]], "relaxed_in": "r²SCAN", "before_relaxation": {"source": "a calculated one from the Alexandria database", "space_group": "I-4m2", "cell": {"a": 4.002, "c": 10.403}, "sites": [["Ca", "2a", 0, 0, 0], ["Ni", "2c", 0, 0.5, 0.25], ["Al", "2d", 0, 0.5, 0.75], ["Si", "4e", 0, 0, 0.385]]}}, "values": {"formation_energy_eV_per_atom": -0.531, "energy_above_hull_meV_per_atom": 29, "cohesive_energy_eV_per_atom": 4.46, "band_gap_eV": 0.0, "states_at_fermi_level_per_eV_per_atom": 0.24, "unenhanced_sommerfeld_coefficient_mJ_per_K2_per_mol_of_atoms": 0.58, "density_g_per_cm3": 3.68, "volume_Å3_per_atom": 16.4, "magnetic_order": "none", "dimensions_of_bonding": 3, "is_polar": false, "nearest_neighbours_Å": {"Si–Si": 2.39, "Al–Si": 2.43, "Ni–Si": 2.43, "Ca–Si": 3.06}, "neighbours": {"Ca": "8 Si at 3.06 Å, 4 Ni at 3.26 Å and 4 Al at 3.26 Å", "Ni": "4 Si at 2.43 Å, 4 Al at 2.81 Å and 4 Ca at 3.26 Å", "Al": "4 Si at 2.43 Å, 4 Ni at 2.81 Å and 4 Ca at 3.26 Å", "Si": "1 Si at 2.39 Å, 2 Ni at 2.43 Å, 2 Al at 2.43 Å and 4 Ca at 3.06 Å"}, "shortest_distances_of_other_pairs_Å": {"Ca–Ca": 3.98, "Ni–Ni": 3.98, "Al–Al": 3.98}, "lowest_mixture_of_other_formulas": [{"formula": "NiAlSi", "space_group": "F-43m", "share_of_atoms": 0.6, "formation_energy_eV_per_atom": -0.528, "structure_is_from": "Alexandria"}, {"formula": "CaSi", "space_group": "Cmcm", "share_of_atoms": 0.4, "formation_energy_eV_per_atom": -0.609, "structure_is_from": "the Materials Project"}], "energy_above_that_mixture_meV_per_atom": 29}, "notes_on_the_results": {"notes": ["No lower state came from starting with parallel spins."]}, "run_times": {"relaxation_and_ground_state": ["The learned potential PET-OMat, first guess at the structure, which DFT may not use (5 atoms): 12 s on 4 vCPUs (AMD EPYC).", "r²SCAN single point, 5 runs (5 atoms): from 5 s (400 k-points, light settings) to 11 s (400 k-points, spin-polarised, light settings) on 4 vCPUs (AMD EPYC), summing to 41 s.", "r²SCAN relaxation (5 atoms, 512 k-points, 6 steps): 17 s on 4 vCPUs (AMD EPYC).", "r²SCAN single point with band energies (5 atoms, 576 k-points, bands at 284 k-points): 18 s on 4 vCPUs (AMD EPYC).", "Together these used 5.9 vCPU-minutes."]}}